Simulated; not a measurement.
{"property": "charge levels of a point defect", "host": "bixbyite In₂O₃", "formula": "In2O3", "space_group": "Ia-3", "defect": "Ca on a site of In", "symbol": "Ca_In", "method": "The defects' values and the gaps are calculated by DFT, and not measured. The main ones are the hybrid HSE06's, with PBE0's and r²SCAN's beside them where those were obtained. The program is the DFT code, a plane-wave PAW code, at 420 eV, with one mean-value k-point in each supercell. In every functional the cell is held at r²SCAN's lattice, and the host's sites and the distances between them are r²SCAN's. At each charge r²SCAN relaxed many starts in the small cell (sites, bonds made or broken, spins and random moves), and the best of those in the main cell. HSE06 then relaxed the best few at the charges that might be stable, with further starts where a carrier might settle on one atom. PBE0, whose gap is wider, relaxed HSE06's lowest states again. Charged cells have Kumagai and Oba's correction (Phys. Rev. B 89, 195205), by our own code, with the static permittivity. Band edges are the perfect crystal's in the same functional, a hybrid's from a coarse mesh plus r²SCAN's change to a fine one, and they aren't shifted to the measured gap. As a check of the size, r²SCAN's lowest structures were relaxed again in the large cell. There is no spin–orbit coupling, dispersion term or vibrational energy. Each run's spin is collinear and fixed. Open shells with no net spin were tried only on dangling bonds in a covalent crystal, or where some moments had turned over by themselves. Holes on separate anions were mostly tried only with parallel spins, so their net spin is undecided.", "known_error": "Against 60 measured levels of pairs, most of them in Si and none a deep one in an oxide, this method's HSE06 missed by 0.09 eV on average and by at most 0.42, so close levels or spins may be in the wrong order, and 14 of the 60 came out metastable or at or beyond a band's edge. Against 18 measured binding energies HSE06 missed by 0.21 eV on average and by at most 0.74, nearly always binding too strongly. Other functionals' values weren't checked against measurements. Levels in wide-gap oxides and nitrides are probably less sure, since they move with the share of exact exchange. The large cell moved about 95% of r²SCAN's levels and bindings by 0.09 eV or less, though it tends to move a layered host's further. Searching 61 defects again, with three times the random moves, found a lower state in HSE06 for 5 of them, by 0.2 to 0.5 eV, and at 7 of 183 stable charges.", "definitions": "Each charge has the lowest sites, shape and spin that were found for it, so a level may join states on unlike sites. Levels are thermodynamic. Stable charges, structures and unlabelled values are HSE06's. A level at or just beyond an edge is of a localised state, and may lie inside the real gap, above all where HSE06's is too narrow. Another functional's values are for the same charges, from its own valence band, and may lie outside its own gap. They're left out where no such state was obtained in it, or its lowest isn't counted. A state isn't counted if a carrier has over 30% of its weight spread on the far half of the atoms, so shallow, hydrogen-like levels are missing, and such a donor or acceptor shows as charged across the gap. Nor is one in which the host breaks down at an extreme charge, by joining its anions with more holes than the parts bring or by further atoms leaving their sites, though most that have a milder charge's shape do count, as do most pairs with v_O at +2. Such states weren't searched in full. A state's energy is its cell's less the perfect cell's, with its electrons exchanged at the valence band's top and no reservoir for its atoms. Its nearest atoms are in Å from its middle. An atom's moment is the spin in its share of the cell, which can be a neighbour's dangling bond's. A small v is a vacancy.", "notes_with_values_in_HSE06_unless_they_name_another_method": ["Some of these results are doubtful; see the notes after them."], "band_gap_eV": {"HSE06": 2.6, "PBE0": 3.3, "r2SCAN": 1.66}, "stable_charges_in_HSE06": [1, 0, -1], "charge_transition_levels": [{"transition": "(+1/0)", "above_valence_band_eV": {"HSE06": 0.35, "PBE0": 0.72}, "below_conduction_band_in_HSE06_eV": 2.26}, {"transition": "(0/-1)", "above_valence_band_eV": {"HSE06": 0.61, "PBE0": 0.99}, "below_conduction_band_in_HSE06_eV": 1.99}], "states": [{"method": "HSE06", "charge": 1, "stable_for_fermi_levels_eV": [0.0, 0.35], "net_spin_μB": 2, "structure": "One Ca lies on a 6-fold site of In, with 6 O at 2.28 to 2.37 Å. Its largest moments, in μB, are 0.76 on O and 0.76 on O.", "energy_eV": {"HSE06": 3783.416}, "of_which_Kumagai_Oba_correction_eV": 0.097, "nearest_atoms": ["Ca 0.00 0.00 0.00", "O 1.09 1.49 1.34", "O -1.09 -1.49 -1.34", "O 1.50 -1.40 1.07", "O -1.50 1.40 -1.07", "O -1.30 -1.00 1.71", "O 1.30 1.00 -1.72"]}, {"method": "HSE06", "charge": 0, "stable_for_fermi_levels_eV": [0.35, 0.61], "net_spin_μB": 1, "structure": "One Ca lies on a 6-fold site of In, with 6 O at 2.27 to 2.42 Å. Its largest moments, in μB, are 0.77 on O.", "energy_eV": {"HSE06": 3783.762}, "of_which_Kumagai_Oba_correction_eV": 0, "nearest_atoms": ["Ca 0.00 0.00 0.00", "O 1.35 -1.08 1.47", "O -1.14 1.50 1.32", "O 1.02 -1.49 -1.43", "O -1.55 -1.39 1.01", "O 1.45 1.41 -1.12", "O -1.36 1.01 -1.73"]}, {"method": "HSE06", "charge": -1, "stable_for_fermi_levels_eV": [0.61, 2.6], "net_spin_μB": 0, "structure": "One Ca lies on a 6-fold site of In, with 6 O at 2.32 Å.", "energy_eV": {"HSE06": 3784.376}, "of_which_Kumagai_Oba_correction_eV": 0.167, "nearest_atoms": ["Ca 0.00 0.00 0.00", "O -1.40 1.07 -1.50", "O 1.40 -1.07 1.50", "O -1.50 -1.40 1.07", "O 1.07 -1.50 -1.40", "O 1.50 1.40 -1.07", "O -1.07 1.50 1.40"]}], "search": {"charges_tried": [-3, -2, -1, 0, 1, 2], "r2SCAN_relaxations_in_the_small_cell": 226, "r2SCAN_relaxations_in_the_main_cell": 15, "HSE06_relaxations": 18}, "host_crystal": {"lattice": "relaxed in r²SCAN", "primitive_cell_Å": ["5.0785 5.0785 5.0785", "5.0785 -5.0785 -5.0785", "-5.0785 5.0785 -5.0785"], "atoms_Å": ["In 0.0000 0.0000 0.0000", "In 0.0000 5.0785 0.0000", "In 0.0000 0.0000 -5.0785", "In 5.0785 0.0000 0.0000", "In -2.1945 5.0785 -2.5393", "In 7.2731 0.0000 -2.5393", "In 2.1945 0.0000 -2.5393", "In 2.8840 5.0785 -2.5393", "In 2.5393 2.8840 0.0000", "In 2.5393 2.1945 -5.0785", "In 7.6178 2.1945 0.0000", "In -2.5393 2.8840 -5.0785", "In 0.0000 2.5393 -7.2731", "In 5.0785 2.5393 2.1945", "In 5.0785 2.5393 -2.8840", "In 0.0000 2.5393 -2.1945", "O 0.9685 1.4232 -3.7361", "O 4.1100 3.6553 -1.3424", "O -0.9685 3.6553 -3.7361", "O 6.0471 1.4232 -1.3424", "O 0.9685 8.7339 -1.3424", "O 4.1100 -3.6553 -3.7361", "O -0.9685 6.5017 -1.3424", "O 6.0471 -1.4232 -3.7361", "O 1.3424 6.0471 -3.6553", "O 3.7361 -0.9685 -1.4232", "O 1.3424 4.1100 -1.4232", "O 3.7361 0.9685 -3.6553", "O 3.7361 6.0471 3.6553", "O 1.3424 -0.9685 -8.7339", "O 3.7361 4.1100 1.4232", "O 1.3424 0.9685 -6.5017", "O 1.4232 6.4210 0.9685", "O 3.6553 -1.3424 -6.0471", "O 3.6553 6.4210 -0.9685", "O 1.4232 -1.3424 -4.1100", "O 3.6553 3.7361 -4.1100", "O 1.4232 1.3424 -0.9685", "O 1.4232 3.7361 -6.0471", "O 3.6553 1.3424 0.9685"], "static_permittivity_in_r2SCAN_xx_yy_zz": [10.5, 10.5, 10.5], "supercells": {"small": {"atoms": 80, "nearest_image_Å": 10.2}, "main": {"atoms": 160, "nearest_image_Å": 14.4, "matrix": [[-1, 1, 0], [-1, -1, -2], [-1, -2, -1]], "k_point": [-0.02, 0.52, -0.25]}, "large": {"atoms": 320, "nearest_image_Å": 17.6}}}, "notes_on_the_results": {"notes_with_values_in_HSE06_unless_they_name_another_method": ["Ca_In(+1) has a state in which atoms of the host have joined or left their sites to take the further holes, which isn't counted. It would lie under the less positive charges for a Fermi level below 0.97 eV. The state that is given lies 0.98 eV above it.", "Ca_In(+2) has a state in which atoms of the host have joined or left their sites to take the further holes, which isn't counted. It would lie under the less positive charges for a Fermi level below 0.63 eV.", "In HSE06 the host traps a hole by itself, 0.11 eV from the band's edge, so a further one that a defect holds no more than 0.05 eV deeper isn't counted."]}, "run_times": ["search of many r²SCAN relaxations, four at a time, in the small cell, 6 runs (80 atoms): 203 to 1,767 s each on 16 vCPUs (AMD EPYC).", "r²SCAN relaxation, in the main cell, 16 runs: 64 to 308 s each on 8 vCPUs (AMD EPYC, Intel Xeon).", "HSE06 band edges, in the primitive cell (40 atoms): 15 s on 32 vCPUs (AMD EPYC).", "r²SCAN band edges, in the primitive cell, 2 runs (40 atoms): 7 to 12 s each on 32 vCPUs (AMD EPYC).", "HSE06 relaxation, in the main cell, 19 runs: 6 to 35 s each on one H100.", "r²SCAN relaxation, in the large cell: 54 s on 32 vCPUs (AMD EPYC).", "r²SCAN relaxation, in the large cell, 3 runs: 6 to 9 s each on one H100.", "PBE0 relaxation, in the main cell, 5 runs: 7 to 20 s each on one H100.", "PBE0 band edges, in the primitive cell (40 atoms): 12 s on 32 vCPUs (AMD EPYC)."]}